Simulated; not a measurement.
{"formula": "CaCo12B6", "space_group": "R-3m", "property": "magnetic moments under pressure", "method": {"name": "r²SCAN, from cells of slightly less and more volume with the shape and atoms relaxed, at 0 K", "program": "dft", "known_error": "In our tests of r²SCAN on three strongly magnetic metals, the net moment's fall with pressure was within 12% of the measured one in two of them, but three times too small in YFe₂, and in 29 crystals whose d ln m/d ln V was 1 or more, another meta-GGA found no magnetic order in half, and typically differed by a factor of two in the rest."}, "notes": ["The remaining notes are on the crystal's structure and ground state.", "r²SCAN puts the magnetic metals Cr, Fe and Co too low in energy beside many of their compounds, so one that has been made can seem unstable, most of all where that element is among its competing phases.", "r²SCAN can give a metal moments that are too large, or that the real one lacks, and can choose the wrong order."], "caution": "The crystal's structure or ground state is in some doubt; see the notes after the results.", "values": {"log_moment_slope_with_log_volume": 1.6, "hydrostatic_bulk_modulus_GPa": 203}, "structure": {"cell": {"a": 9.36, "c": 7.39}, "sites": [["Ca", "3a", 0, 0, 0], ["Co", "18g", 0.3679, 0, 0.5], ["Co", "18h", 0.0914, 0.9086, 0.3694], ["B", "18h", 0.1487, 0.8513, 0.6202]], "relaxed_in": "r²SCAN", "starting_structure": "a calculated one from the Open Quantum Materials Database"}, "ground_state": {"method": "r²SCAN", "program": "dft", "energy_above_hull_meV_per_atom": 33, "magnetic_order": "ferromagnetic", "kind_of_order_is_decided_in_this_method": false}, "notes_on_the_results": {"notes": ["With 2% less and more volume (steps of 0.02 in ln V), and the shape and atoms relaxed, in the same magnetic order, the pressure changes by +4.22 and −3.89 GPa, which is a bulk modulus of 203 GPa. Each 1% of volume changes a by 0.33% and c by 0.34%.", "The integral of the spin density's size, which is 0.70 μB per atom, changes by −3.35% when squeezed and by +3.07% when stretched, so d ln m/d ln V is 1.60. The net moment changes by −0.336 and +0.294 μB per formula unit.", "The remaining notes are on the crystal's structure and ground state.", "The magnetic order is undecided, since the lowest states are too close to rank with confidence."]}, "run_times": {"this_property": ["r²SCAN relaxation in a fixed cell, 5 runs (19 atoms, 540 k-points, spin-polarised): from 56 s (3 steps) to 1.8 min (4 steps) on 16 vCPUs (Intel Xeon), summing to 6.3 min."]}}